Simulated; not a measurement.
{"formula": "La2Au4AlGe3", "space_group": "P-4m2", "property": "Bader charges", "method": {"name": "r²SCAN, with Bader's analysis of the density", "program": "our DFT code", "known_error": "In our tests on over 100 crystals, our DFT code's and VASP's mean charges of an element differed by 0.01 e in the median, and by about 0.3 e at most, in perchlorates, where our DFT code's match a calculation with all the electrons."}, "notes": ["Sites are numbered by element in the order of the structure's list, and are given only where an element's atoms differ by 0.05 e or more.", "A Bader charge is not an oxidation state: in a salt it's usually smaller, and in an alloy it also counts how the atoms share the space.", "Our own script averages the atoms' charges, and gives any maximum of the density on a bond between two like atoms of a non-metal or metalloid to those atoms.", "Electrons between the atoms, as in an electride, count as an atom's unless the density has a maximum there.", "The values leave out spin–orbit coupling."], "values": {"mean_charges_e": {"La": 1.63, "Au": -1.24, "Al": 1.63, "Ge": 0.02}, "charges_of_unlike_sites_e": {"Au1": -0.74, "Au2": -0.72, "Au3": -1.75, "Ge1": 0.1, "Ge2": -0.01}, "mean_basin_volumes_Å3": {"La": 22.3, "Au": 25.3, "Al": 9.3, "Ge": 17.9}}, "structure": {"cell": {"a": 4.412, "c": 10.72}, "sites": [["La", "2g", 0, 0.5, 0.2421], ["Au", "1a", 0, 0, 0], ["Au", "1b", 0.5, 0.5, 0], ["Au", "2g", 0, 0.5, 0.6276], ["Al", "1c", 0.5, 0.5, 0.5], ["Ge", "1d", 0, 0, 0.5], ["Ge", "2g", 0, 0.5, 0.8644]], "relaxed_in": "r²SCAN", "starting_structure": "a calculated one from the Alexandria database"}, "ground_state": {"method": "r²SCAN", "program": "our DFT code", "energy_above_hull_meV_per_atom": 8, "magnetic_order": "none"}, "run_times": {"this_property": ["Our DFT code, r²SCAN single point with Bader charges (10 atoms, 432 k-points): 46 s on 4 vCPUs (AMD EPYC)."]}}